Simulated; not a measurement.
{"material": "amorphous Si₉₃N₇ at 2.336 g/cm³", "nominal_atomic_percent": {"N": 7.0, "Si": 93.0}, "how_its_cells_were_made": "Learned potentials (NEPs) cooled 6 melts of about 101 atoms (starting temperature 2100 to 2400 K) at 3.7 to 230 K/ps, at the stated density. Of several coolings of each, the amorphous one of lowest energy was annealed by the learned potential PET-MAD. The amorphous ones were 4 from NEP89 and 2 from the NEP fitted to PBEsol. VASP, in r²SCAN+rVV10 without spin, then relaxed each glass's atoms at 0 K. Springs hindered gas molecules from forming while it was hot. The density is an input. So fast a quench leaves far more dangling bonds than a real film has, and the composition may really crystallise or unmix.", "cell": "Number 2 of 6. One cell's values scatter about the glass's.", "atoms_in_the_cell": {"N": 6, "Si": 92}, "structure": {"method": "A learned potential's quench, last relaxed in r²SCAN+rVV10 by our DFT code.", "cubic_cell_side_angstrom": 12.378, "positions_angstrom": {"N": [[12.03, 10.41, 1.1], [3.42, 8.12, 5.06], [11.69, 1.94, 3.87], [0.58, 8.65, 11.28], [0.34, 7.68, 1.58], [8.72, 0.01, 10.95]], "Si": [[5.53, 9.42, 10.59], [10.76, 5.01, 2.92], [7.75, 11.56, 4.38], [1.8, 8.78, 7.95], [8.87, 12.07, 9.23], [6.68, 4.05, 2.47], [9.16, 9.24, 11.92], [4.83, 11.4, 9.37], [11.18, 0.29, 3.5], [2.41, 2.77, 12.23], [7.36, 0.54, 1.63], [7.63, 10.65, 7.89], [3.54, 4.83, 5.11], [8.32, 2.41, 2.4], [5.05, 3.39, 4.11], [8.64, 7.32, 8.81], [11.81, 0.32, 10.18], [9.72, 1.65, 6.26], [4.47, 2.76, 10.89], [9.51, 7.48, 0.93], [6.95, 9.91, 0.01], [1.75, 4.99, 3.58], [3.45, 7.67, 0.91], [3.65, 8.09, 10.93], [12.08, 5.04, 4.83], [0.67, 9.1, 0.59], [2.74, 3.7, 7.18], [5.23, 0.5, 11.11], [11.76, 6.62, 6.58], [10.21, 0.32, 11.88], [10.21, 2.22, 0.94], [4.22, 6.23, 9.55], [9.43, 6.55, 6.73], [0.78, 2.29, 7.09], [1.89, 0.49, 0.33], [2.11, 10.7, 3.29], [4.05, 2.29, 8.61], [9.65, 3.47, 9.56], [6.56, 8.99, 2.24], [7.27, 12.2, 11.89], [0.99, 3.85, 10.67], [1.91, 8.59, 4.3], [3.96, 11.85, 0.47], [1.79, 9.5, 10.29], [8.39, 5.71, 12.33], [5.15, 0.07, 2.36], [0.3, 8.78, 6.07], [4.55, 6.88, 4.49], [9.18, 11.72, 2.56], [6.79, 8.69, 8.79], [8.6, 8.2, 5.29], [10.18, 8.76, 9.87], [5.73, 4.82, 10.8], [10.65, 11.93, 5.68], [8.38, 5.42, 3.41], [3.76, 8.85, 6.63], [2.91, 0.18, 8.81], [8.54, 1.8, 8.33], [8.11, 1.54, 4.6], [4.58, 10.9, 5.76], [9.87, 3.96, 11.85], [0.44, 11.7, 2.02], [6.67, 2.98, 5.7], [10.88, 10.9, 8.92], [1.74, 7.11, 2.44], [1.95, 3.05, 2.19], [5.25, 7.41, 7.69], [11.9, 2.89, 2.41], [11.53, 6.47, 1.24], [6.22, 1.86, 7.69], [5.74, 10.66, 3.73], [5.87, 11.96, 7.35], [0.81, 6.73, 8.47], [6.52, 6.97, 5.75], [12.19, 10.9, 6.95], [2.88, 12.26, 4.89], [11.6, 2.78, 5.42], [8.9, 10.4, 5.98], [11.96, 2.54, 9.2], [3.68, 1.62, 3.42], [12.0, 7.44, 10.4], [10.36, 10.77, 0.77], [11.78, 5.36, 11.57], [5.26, 7.08, 2.11], [2.26, 5.04, 9.03], [6.21, 5.41, 0.69], [2.9, 9.89, 1.2], [7.88, 5.05, 5.68], [8.12, 5.37, 10.01], [1.59, 0.07, 6.88], [1.56, 11.91, 10.6], [8.45, 7.77, 3.0]]}}, "density": {"method": "It's an input.", "g_per_cm3": 2.34}, "pressure": {"method": "The static pressure at that density, in r²SCAN+rVV10 by our DFT code.", "known_error": "It was within 1.5 GPa of VASP's in 19 films. It depends on the quench, and isn't a prediction of a deposited film's stress.", "gpa": 0.5}, "thermal_conductivity": {"method": "Calculated by the harmonic theory of Allen and Feldman, in r²SCAN+rVV10 without spin, by our plane-wave PAW DFT code. That relaxed the cell's atoms again at its volume, to 0.003 eV/Å, and found its force constants by perturbation theory, at 500 eV and the k-point (¼, ¼, ¼). They were interpolated to 4×4×4 wavevectors, with the long-ranged forces of the Born charges. A mode's diffusivity sums its couplings to the others by the heat flux, and we gave that sum's delta function a Gaussian's standard deviation of 1.2 meV, which is four spacings of the lower half of the modes. The modes have Bose–Einstein statistics, and the structure is frozen at every temperature. Anharmonicity, the long free paths of sound waves, any electrons' heat and a film's interfaces are left out.", "known_error": "It failed its check, and can read far too low. For 17 films of silicon nitride, silicon and carbon at room temperature, it gave a median 0.7 of the measured value, and 0.4 to 1.0 for eight in ten. It told them apart no better than one constant does. Hydrogenated silicon came out at a third of the measured value, and a bulk diamond-like carbon at under a tenth. Three carbon films read 0.8 to 1.5 at room temperature, and 0.4 to 0.9 at 100 K.", "cautions": ["Some of these results are doubtful; see the notes after them."], "at_300_k_w_per_m_k": 0.861, "along_x_y_and_z_at_300_k_w_per_m_k": [0.84, 0.822, 0.922], "by_temperature_w_per_m_k": {"100 K": 0.507, "150 K": 0.674, "200 K": 0.77, "250 K": 0.826, "300 K": 0.861, "400 K": 0.9, "500 K": 0.92, "600 K": 0.931}, "notes_on_the_results": {"cautions": ["In this cell, halving or doubling the Gaussian changes the value at 300 K by 16%.", "In this cell, halving or doubling the Gaussian changes the value at 100 K by 24%."]}}, "dielectric_response": {"method": "Perturbation theory in r²SCAN+rVV10 by our DFT code, on a shifted 2×2×2 mesh, with the ions' part from the harmonic modes at Γ. One soft mode can dominate that part in a cell.", "known_error": "These weren't checked against measurements, and defect levels in a quenched cell's gap can inflate them. In 16 cells the electronic constant was a median 7% above that of a method in VASP, and the static one 11%.", "electronic_dielectric_constant": 15.3, "static_dielectric_constant": 16.1, "mean_born_charges_e": {"N": -3.54, "Si": 0.23}}, "run_times": ["r²SCAN+rVV10 relaxation, perturbation theory with a field and Allen–Feldman sums in our DFT code (98 atoms): 764 s on 16 vCPUs (AMD EPYC)."]}